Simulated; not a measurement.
{"formula": "Ba2PaN3", "space_group": "C2/m", "property": "effective masses", "method": {"name": "r²SCAN without spin–orbit coupling or phonons, as the bare bands' conductivity masses, averaged over each edge's carriers at 300 K", "program": "The DFT code and BoltzTraP2 26.3.1", "known_error": "We have no test on f bands, whose masses depend strongly on the functional."}, "notes": ["A carrier's mass is the harmonic mean over directions.", "The distance to the next band is the least at one k-point, among the states within 0.1 eV of the edge.", "In reality an actinide's 5f bands are much changed by spin–orbit coupling and by correlation, which are left out, so the figures for any edge that is made of them are only a rough guide.", "Coordinates of k are in the reciprocal axes of the conventional cell.", "The remaining notes are on the crystal's structure and ground state.", "Few compounds of Pa have been made, so a missing competing phase is likelier than usual.", "With spin–orbit coupling a gap in r²SCAN is usually too narrow, so it needn't be nearer the real one than the gap without."], "caution": "Some of these results are doubtful; see the notes after them.", "values": {"electron_mass_mₑ": 1.0, "electron_masses_by_direction_mₑ": {"at 10° from the normal to the bc plane": 0.62, "along b": 1.5, "at 10° from c": 1.5}, "electron_density_of_states_mass_mₑ": 2.2, "effective_density_of_conduction_states_at_300_K_per_cm3": 8.1e+19, "conduction_bottom_at": "zone-boundary point k = (0.5, 0.5, −0.5)", "distance_to_the_next_conduction_band_eV": 0.63, "hole_mass_mₑ": 0.8, "hole_masses_by_direction_mₑ": {"at 3° from [10−1]": 0.46, "along [101]": 1.2, "along b": 1.4}, "hole_density_of_states_mass_mₑ": 3.0, "effective_density_of_valence_states_at_300_K_per_cm3": 1.3e+20, "valence_top_at": "zone-boundary point k = (0, 1, 0)", "distance_to_the_next_valence_band_eV": 0.17}, "structure": {"cell": {"a": 6.509, "b": 11.19, "c": 6.754, "beta": 108.32}, "sites": [["Ba", "2a", 0, 0, 0], ["Ba", "2d", 0, 0.5, 0.5], ["Ba", "4g", 0, 0.3378, 0], ["Pa", "4h", 0, 0.1659, 0.5], ["N", "4i", 0.1728, 0, 0.6891], ["N", "8j", 0.2359, 0.1949, 0.3002]], "relaxed_in": "r²SCAN", "starting_structure": "a calculated one from the Alexandria database"}, "ground_state": {"method": "r²SCAN", "program": "dft", "energy_above_hull_meV_per_atom": 0, "magnetic_order": "none"}, "notes_on_the_results": {"notes": ["HSE06 puts the valence top at Γ, so the holes' masses may differ from these.", "The gap of these bands, 0.70 eV, is well under HSE06's with spin–orbit coupling, 1.28, so their edges may be other states than the real ones, or have other shapes.", "The remaining notes are on the crystal's structure and ground state.", "At its size, the gap in r²SCAN is typically 20 to 40% too narrow, by our tests, and can be under half the real one."]}, "run_times": {"this_property": ["r²SCAN single point with band energies, 5 runs (12 atoms, 96 k-points): from 8 s (bands at 77 k-points) to 37 s (bands at 320 k-points) on 16 vCPUs (Intel Xeon), summing to 1.9 min.", "BoltzTraP2, band interpolation and Boltzmann transport (12 atoms, 5 bands, 596 irreducible k-points): 8 s on 4 vCPUs (AMD EPYC).", "Together these used 30 vCPU-minutes."]}}